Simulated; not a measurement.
{"formula": "Ca2Mg(BO3)2", "space_group": "C2/m", "property": "band gap", "method": {"name": "HSE06, without phonons or spin–orbit coupling, but for the values that name the coupling", "program": "dft"}, "notes": ["HSE06's band edges were sought on its k-mesh, at points where the ground state's bands lie at or near their edges, and where its own levels pointed to a narrower gap. So a place that symmetry doesn't fix is usually taken from those bands, and is only rough.", "Coordinates of k are in the reciprocal axes of the conventional cell."], "structure": {"cell": {"a": 8.684, "b": 5.056, "c": 5.887, "beta": 118.44}, "sites": [["Ca", "4i", 0.2046, 0, 0.6808], ["Mg", "2a", 0, 0, 0], ["B", "4i", 0.4467, 0, 0.24], ["O", "4i", 0.2696, 0, 0.1384], ["O", "8j", 0.0401, 0.2663, 0.2872]], "relaxed_in": "r²SCAN", "starting_structure": "a calculated one, made by putting other elements into a structure from the Materials Project or the Crystallography Open Database and relaxing it with the learned potential PET-OMat"}, "values": {"band_gap_eV": 6.26, "gap_type": "indirect", "valence_top_at": "near k = (0.07, 0, −0.35)", "conduction_bottom_at": "Γ", "least_direct_gap_eV": 6.3, "least_direct_gap_at": "Γ", "band_gap_with_spin_orbit_eV": 6.26}, "ground_state": {"method": "r²SCAN", "program": "dft", "energy_above_hull_meV_per_atom": 7, "band_gap_eV": 5.06, "magnetic_order": "none"}, "notes_on_the_results": {"notes": ["Spin–orbit coupling doesn't change the gap in r²SCAN on this structure, and so is taken not to change HSE06's."], "on_the_method": {"known_error": "In our tests on 19 crystals other than halides to which it gave over 6 eV, HSE06 missed the measured gap, mostly an edge of absorption, by 0.65 eV on average, and was usually too narrow."}}, "run_times": {"this_property": ["HSE06 single point with band energies (11 atoms, 48 k-points, bands at 3 k-points): 13 s on 16 vCPUs (AMD EPYC).", "r²SCAN+SOC single point with band energies (11 atoms, 84 k-points, with a search for the band edges over many further k-points): 11 s on 16 vCPUs (AMD EPYC).", "Together these used 6.4 vCPU-minutes.", "Of these, the runs added for a study of the band edges with spin–orbit coupling (methods run: r²SCAN+SOC) used 2.9 vCPU-minutes.", "A calculation may also rest on runs that weren't added for it."]}}